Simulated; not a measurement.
{"material": "amorphous SiO₂/largely crystalline HfO₂ with an oxide layer of 75% Ta and 25% Al", "family": "dipole layers between amorphous silica and largely crystalline hafnia", "design": {"dopant": "Al", "codopant": "Ta", "share": 75}, "added_cations_1e14_per_cm2": {"Al": 1.81, "Ta": 5.44}, "method": "Learned potentials made this structure. NEP89 quenched the two films, and PET-MAD relaxed them, and then, with every mass set to 25 u, melted the middle of the stack at 5000 K, held it at 3200 K for 4.5 ps, cooled it to 1400 K in 9 ps and then to 100 K, and relaxed it. r²SCAN at 500 eV (PAW, Γ point, dipole correction) then relaxed it for up to 12 steps, towards 0.12 eV/Å. Atoms tagged 0 stayed where the potentials put them, and those tagged 2 moved as one body. The undoped stacks' and crystalline oxides' values were calculated beforehand in the DFT code, with the same PAW files. A threshold shift is the vacuum step of a blank, which is the same stack with a layer of HfO₂, less this stack's.", "check_against_measurements": "This method missed its check: for six elements, differences between mean shifts were 0.32 V off, where 0.25 was allowed and predicting no change gives 0.44. That supports a large change's direction, and not its size. The other quantities are unchecked. Measured with Al alone, in other stacks: +40 mV for each 10¹⁴/cm² (Suarez-Segovia et al., IEEE Electron Device Letters), and +0.12 V for 0.56 nm of its oxide (Zheng et al., IEEE Transactions on Electron Devices, 2022).", "limits": "There is no silicon channel, gate metal or fixed charge, and the layer was put at the interface by hand. The potentials have no explicit long-range electrostatics. PET-MAD's energies favour large dipoles more than r²SCAN's do, so it probably exaggerates differences between layers. The slab's free faces can set its gap. The melt's height is fixed by an assumed volume for each oxide, which the added thickness mostly repeats.", "note": "This is one small glass. Its step scatters from glass to glass by 0.6 to 1.2 V, depending on the layer, so only the mean of many is a prediction. A state's shares are as the DFT code divides it among the atoms, and another division would give other shares.", "zero_of_the_shifts": "The blank only adds HfO₂ to HfO₂, which should shift nothing, yet its vacuum step lies 0.26 ± 0.05 V from that of the stack with no layer, for an unknown cause. So the zero of these shifts is unsure by about that much, and those from the blank were mostly more negative than the measured ones.", "threshold_shift_of_all_cells_V": {"mean": 0.017, "standard_error": 0.079, "cells": 126, "mean_from_the_stack_with_no_layer": 0.278}, "r2SCAN": {"vacuum_step_hafnia_less_silica_eV": -0.818, "slab_gap_eV": 3.945, "highest_filled_state_shares": {"Si": 0.0, "O": 0.95, "Hf": 0.05, "Ta": 0.0, "Al": 0.0}, "lowest_empty_state_shares": {"Si": 0.01, "O": 0.33, "Hf": 0.06, "Ta": 0.6, "Al": 0.0}, "threshold_shift_V": -1.048, "largest_force_left_eV_per_angstrom": 0.075, "dopants": {"Al": {"effective_coordination_number": 3.9, "oxygen_bond_angstrom": 1.747, "share_of_its_oxygens_on_Si": 0.38, "share_of_its_oxygens_on_Hf": 0.5}, "Ta": {"effective_coordination_number": 4.49, "oxygen_bond_angstrom": 1.911, "share_of_its_oxygens_on_Si": 0.36, "share_of_its_oxygens_on_Hf": 0.44}}, "Si_O_Si_bridges": 41, "oxygens_on_one_Si": 13, "O_O_bonds": 0}, "structure_from_the_learned_potentials": {"cell_angstrom": [10.5, 10.5, 30.0], "elements": "Si O O O O Si O Si O O O O O O O O Si O O O O Si Si O Si Si Si Si O O O O O O O O O Si O O O Si Si O O O Si O Si Si Si Si O O Si O O O O O O O Si Si O O Si Si O Si O O O O O O O Hf O O O O O O Hf Hf Hf Hf Hf Hf Hf O O Hf Hf Hf Hf Hf Hf Hf Hf Hf Hf O O O O O Hf O O O Hf O O Hf O O O O O O O O O O O O O Hf O O Hf O O O O O Hf O O O O O O O O O Ta Ta Al O O O Ta O O Ta Ta Al O O O O O Ta O O O O", "tags": "00000110011001011111111110001000100000011011111001110100100101001111111022111212111212111222212111111221221221112122111222122212221122221112211211111111111111111111111111", "positions_angstrom": [[9.438, 1.567, 7.591], [3.667, 6.087, 7.75], [10.252, 8.343, 5.971], [7.912, 2.169, 7.744], [0.241, 3.894, 8.872], [1.026, 9.423, 11.076], [5.047, 4.612, 18.65], [0.986, 3.529, 7.499], [6.335, 0.138, 7.506], [6.564, 5.354, 11.79], [7.004, 0.035, 11.082], [3.45, 8.221, 9.274], [4.907, 9.695, 5.614], [0.465, 2.722, 11.301], [9.073, 8.654, 8.47], [1.085, 4.955, 13.61], [0.013, 5.73, 12.713], [7.561, 1.015, 14.481], [0.394, 5.516, 11.154], [2.075, 9.025, 12.209], [4.103, 6.731, 11.898], [7.357, 9.045, 11.641], [7.266, 2.582, 14.365], [10.403, 7.254, 13.344], [9.989, 4.858, 9.955], [6.342, 1.71, 7.861], [2.511, 9.424, 8.684], [1.383, 8.343, 6.174], [10.391, 0.061, 11.371], [2.467, 2.821, 7.621], [5.47, 8.047, 7.554], [5.261, 2.635, 7.045], [7.695, 3.091, 12.851], [9.355, 0.16, 6.81], [1.267, 4.969, 6.825], [10.402, 2.577, 6.735], [9.43, 6.233, 9.211], [3.481, 10.419, 6.026], [10.253, 1.352, 8.985], [1.843, 10.247, 9.884], [5.418, 6.393, 9.625], [2.72, 5.62, 6.504], [2.179, 4.0, 14.26], [8.624, 4.156, 10.548], [5.825, 1.685, 9.419], [6.004, 8.091, 11.513], [4.503, 2.462, 13.277], [7.583, 8.795, 6.225], [6.082, 9.27, 6.69], [5.612, 0.901, 10.834], [5.564, 6.488, 11.238], [9.464, 7.748, 9.713], [2.229, 6.995, 5.74], [7.821, 9.072, 13.136], [9.071, 9.065, 6.881], [2.196, 9.582, 5.455], [9.418, 9.109, 15.235], [1.453, 8.596, 7.78], [3.56, 4.339, 5.838], [8.364, 8.114, 10.812], [3.37, 10.364, 7.666], [0.391, 8.134, 10.376], [4.518, 7.212, 8.563], [3.714, 2.834, 6.524], [8.152, 6.904, 14.85], [8.988, 5.254, 12.887], [9.669, 7.535, 14.767], [7.926, 4.432, 12.004], [3.483, 3.754, 13.311], [0.082, 1.456, 10.557], [4.478, 10.244, 11.043], [3.457, 1.497, 5.594], [0.285, 9.832, 22.518], [3.789, 2.059, 22.726], [1.98, 3.314, 20.814], [0.178, 6.971, 15.929], [5.486, 8.942, 20.962], [7.288, 0.586, 24.107], [5.587, 3.656, 20.835], [7.284, 9.832, 22.52], [5.977, 1.008, 20.35], [6.879, 6.427, 19.884], [2.081, 0.63, 20.573], [5.536, 6.993, 24.538], [7.462, 4.568, 20.486], [3.787, 0.585, 24.106], [10.429, 9.988, 16.956], [7.537, 10.184, 20.466], [3.588, 4.56, 20.271], [2.036, 8.424, 23.003], [9.037, 3.177, 23.022], [9.035, 4.551, 24.492], [2.038, 1.736, 24.542], [8.815, 7.289, 19.253], [5.537, 8.423, 23.002], [0.337, 9.905, 20.27], [1.838, 2.049, 18.99], [9.11, 3.014, 17.23], [5.505, 7.725, 19.383], [5.769, 2.483, 18.806], [4.07, 0.169, 20.544], [7.286, 5.843, 24.117], [3.786, 5.843, 24.116], [7.266, 8.904, 18.924], [9.036, 6.992, 24.538], [5.535, 9.797, 24.47], [5.493, 5.577, 15.991], [2.034, 4.551, 24.491], [5.537, 3.175, 23.023], [4.387, 9.662, 18.797], [7.946, 3.334, 15.627], [6.446, 0.863, 17.74], [0.286, 5.842, 24.116], [3.993, 6.601, 19.974], [3.784, 4.583, 22.537], [0.287, 0.586, 24.106], [9.049, 8.593, 20.885], [9.204, 0.604, 20.226], [9.121, 5.856, 20.648], [0.285, 4.584, 22.536], [5.536, 4.551, 24.491], [7.287, 4.585, 22.536], [1.863, 8.502, 20.714], [0.287, 2.061, 22.727], [9.039, 9.796, 24.471], [2.035, 6.992, 24.536], [1.813, 5.728, 20.532], [3.786, 7.307, 22.721], [0.285, 7.306, 22.719], [9.037, 8.422, 23.003], [10.118, 8.699, 18.526], [9.012, 3.384, 20.993], [2.038, 3.175, 23.022], [9.037, 1.735, 24.544], [7.286, 7.306, 22.72], [7.288, 2.061, 22.728], [7.602, 3.459, 18.683], [0.948, 0.285, 18.484], [0.172, 4.53, 20.355], [5.539, 1.736, 24.545], [2.037, 9.798, 24.471], [3.878, 2.087, 19.478], [7.875, 6.603, 17.481], [3.782, 9.831, 22.518], [2.636, 4.842, 15.673], [2.444, 1.875, 17.076], [0.094, 3.074, 18.882], [4.882, 2.827, 16.877], [3.991, 8.699, 12.157], [4.193, 4.47, 16.953], [2.312, 7.168, 19.689], [9.386, 1.104, 16.861], [1.396, 10.164, 15.589], [2.151, 7.049, 17.941], [1.045, 5.716, 17.073], [2.594, 4.396, 18.239], [5.663, 2.865, 14.326], [6.753, 6.994, 16.147], [5.498, 9.885, 17.154], [7.868, 9.868, 14.632], [1.621, 2.552, 14.685], [10.379, 5.842, 18.581], [4.211, 0.057, 16.107], [5.341, 7.827, 17.334], [6.787, 9.058, 15.831], [2.597, 1.047, 15.433], [3.671, 1.186, 13.808], [4.533, 8.889, 13.785], [0.03, 4.208, 16.509], [5.194, 2.103, 11.85]]}, "structure_after_r2SCAN": {"cell_angstrom": [10.5, 10.5, 30.0], "elements": "Si O O O O Si O Si O O O O O O O O Si O O O O Si Si O Si Si Si Si O O O O O O O O O Si O O O Si Si O O O Si O Si Si Si Si O O Si O O O O O O O Si Si O O Si Si O Si O O O O O O O Hf O O O O O O Hf Hf Hf Hf Hf Hf Hf O O Hf Hf Hf Hf Hf Hf Hf Hf Hf Hf O O O O O Hf O O O Hf O O Hf O O O O O O O O O O O O O Hf O O Hf O O O O O Hf O O O O O O O O O Ta Ta Al O O O Ta O O Ta Ta Al O O O O O Ta O O O O", "tags": "00000110011001011111111110001000100000011011111001110100100101001111111022111212111212111222212111111221221221112122111222122212221122221112211211111111111111111111111111", "positions_angstrom": [[9.438, 1.567, 7.591], [3.667, 6.087, 7.75], [10.252, 8.343, 5.971], [7.912, 2.169, 7.744], [0.241, 3.894, 8.872], [1.037, 9.434, 11.071], [5.121, 4.637, 18.646], [0.986, 3.529, 7.499], [6.335, 0.138, 7.506], [6.609, 5.397, 11.815], [7.046, 0.046, 11.041], [3.45, 8.221, 9.274], [4.907, 9.695, 5.614], [0.433, 2.732, 11.305], [9.073, 8.654, 8.47], [1.182, 5.013, 13.573], [0.081, 5.771, 12.697], [7.635, 1.053, 14.487], [0.433, 5.529, 11.132], [2.09, 9.05, 12.204], [4.137, 6.754, 11.93], [7.388, 9.065, 11.636], [7.358, 2.622, 14.384], [10.473, 7.298, 13.324], [10.003, 4.866, 9.956], [6.342, 1.71, 7.861], [2.511, 9.424, 8.684], [1.383, 8.343, 6.174], [10.394, 0.062, 11.371], [2.467, 2.821, 7.621], [5.47, 8.047, 7.554], [5.261, 2.635, 7.045], [7.786, 3.131, 12.873], [9.355, 0.16, 6.81], [1.267, 4.969, 6.825], [10.402, 2.577, 6.735], [9.43, 6.233, 9.211], [3.481, 10.419, 6.026], [10.253, 1.352, 8.985], [1.858, 10.253, 9.882], [5.423, 6.418, 9.64], [2.72, 5.62, 6.504], [2.268, 4.053, 14.238], [8.64, 4.181, 10.559], [5.824, 1.691, 9.414], [6.028, 8.119, 11.52], [4.605, 2.519, 13.281], [7.583, 8.795, 6.225], [6.082, 9.27, 6.69], [5.652, 0.92, 10.838], [5.589, 6.513, 11.253], [9.476, 7.75, 9.711], [2.229, 6.995, 5.74], [7.846, 9.127, 13.128], [9.071, 9.065, 6.881], [2.196, 9.582, 5.455], [9.51, 9.158, 15.213], [1.453, 8.596, 7.78], [3.56, 4.339, 5.838], [8.387, 8.115, 10.82], [3.37, 10.364, 7.666], [0.406, 8.146, 10.361], [4.518, 7.212, 8.563], [3.714, 2.834, 6.524], [8.249, 6.95, 14.845], [9.055, 5.3, 12.88], [9.762, 7.578, 14.765], [7.976, 4.473, 12.023], [3.577, 3.805, 13.289], [0.053, 1.464, 10.566], [4.509, 10.278, 11.067], [3.457, 1.497, 5.594], [0.398, 9.911, 22.516], [3.903, 2.138, 22.724], [2.091, 3.387, 20.799], [0.278, 7.008, 15.909], [5.6, 9.001, 20.962], [7.401, 0.665, 24.104], [5.691, 3.719, 20.833], [7.397, 9.911, 22.517], [6.07, 1.064, 20.352], [6.977, 6.475, 19.873], [2.17, 0.704, 20.568], [5.649, 7.072, 24.535], [7.566, 4.628, 20.486], [3.901, 0.664, 24.103], [10.53, 10.036, 16.959], [7.639, 10.248, 20.466], [3.692, 4.639, 20.276], [2.15, 8.502, 23.0], [9.15, 3.256, 23.02], [9.148, 4.63, 24.489], [2.151, 1.815, 24.54], [8.914, 7.347, 19.257], [5.65, 8.502, 23.0], [0.441, 9.971, 20.258], [1.938, 2.114, 18.976], [9.208, 3.059, 17.251], [5.617, 7.79, 19.385], [5.86, 2.532, 18.8], [4.157, 0.23, 20.54], [7.399, 5.922, 24.114], [3.899, 5.922, 24.114], [7.365, 8.964, 18.921], [9.149, 7.071, 24.535], [5.648, 9.876, 24.467], [5.593, 5.618, 15.998], [2.148, 4.63, 24.489], [5.651, 3.254, 23.021], [4.489, 9.709, 18.801], [8.042, 3.366, 15.643], [6.541, 0.899, 17.747], [0.399, 5.921, 24.113], [4.095, 6.662, 19.944], [3.898, 4.662, 22.535], [0.4, 0.665, 24.103], [9.149, 8.66, 20.881], [9.31, 0.661, 20.218], [9.219, 5.925, 20.655], [0.399, 4.663, 22.533], [5.649, 4.63, 24.488], [7.4, 4.664, 22.534], [1.995, 8.578, 20.709], [0.4, 2.14, 22.724], [9.152, 9.874, 24.468], [2.148, 7.071, 24.533], [1.916, 5.808, 20.535], [3.9, 7.386, 22.718], [0.399, 7.385, 22.716], [9.15, 8.501, 23.0], [10.217, 8.757, 18.527], [9.126, 3.459, 20.987], [2.152, 3.254, 23.02], [9.151, 1.814, 24.542], [7.399, 7.385, 22.717], [7.402, 2.14, 22.725], [7.694, 3.51, 18.683], [1.07, 0.338, 18.463], [0.277, 4.601, 20.352], [5.653, 1.814, 24.542], [2.151, 9.877, 24.468], [3.973, 2.13, 19.457], [7.975, 6.67, 17.476], [3.895, 9.91, 22.515], [2.726, 4.874, 15.648], [2.532, 1.988, 17.044], [0.195, 3.132, 18.88], [5.002, 2.865, 16.865], [4.011, 8.727, 12.17], [4.294, 4.504, 16.938], [2.414, 7.236, 19.682], [9.488, 1.151, 16.877], [1.488, 10.223, 15.594], [2.226, 7.12, 17.937], [1.148, 5.754, 17.082], [2.671, 4.476, 18.215], [5.758, 2.936, 14.331], [6.845, 7.045, 16.143], [5.58, 9.937, 17.153], [7.952, 9.906, 14.63], [1.696, 2.603, 14.64], [10.468, 5.898, 18.58], [4.278, 0.124, 16.134], [5.442, 7.879, 17.339], [6.873, 9.105, 15.828], [2.675, 1.114, 15.427], [3.784, 1.244, 13.826], [4.528, 8.942, 13.798], [0.112, 4.265, 16.512], [5.295, 2.136, 11.858]]}, "run_times": ["melt and quench of 2 cells with the learned potential PET-MAD, 64 runs (170 atoms): 2,696 to 5,265 s each on 4 vCPUs (AMD EPYC, Intel Xeon).", "r²SCAN relaxation, 128 runs (170 atoms): 122 to 1,030 s each on 16 vCPUs (AMD EPYC, Intel Xeon).", "HSE06 single point, 4 runs (170 atoms): 577 to 1,175 s each on 16 vCPUs (Intel Xeon)."]}